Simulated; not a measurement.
{"formula": "CuScSb2S5", "space_group": "Cmc2_1", "property": "point defect", "of": {"defect": "N on S's site", "site": ["S", "4a", 0, 0.2115, 0.795]}, "method": {"name": "r²SCAN+rVV10 supercell at one k-point, searched from several starting structures in PBEsol, corrected for its size, and set against HSE06's band edges", "program": "VASP 6.6.1, with our DFT code for the band edges and the permittivity, and pydefect 0.10.1 for the correction", "known_error": "Twenty-four acceptors' levels were 0.26 eV from measured ones on average, and mostly too deep; formation energies were 0.5 eV off for Schottky and Frenkel pairs, nearly all in halides, and a like calculation of neutral oxygen vacancies was 0.8 eV off."}, "notes": ["N₂ is taken as no richer than at 1000 K and 1 bar, and all else is at 0 K.", "Only the nearest neighbours are listed, so longer bonds may be left out.", "The remaining notes are on the crystal's structure and ground state.", "r²SCAN+rVV10 puts Cu's and Ag's filled d levels too high, so such a compound's gap is typically 0.6 to 1.1 eV too narrow, and can close."], "caution": "Some of these results are doubtful; see the notes after them.", "structure": {"cell": {"a": 3.777, "b": 17.925, "c": 11.718}, "sites": [["Cu", "4a", 0, 0.0737, 0], ["Sc", "4a", 0, 0.2997, 0.4495], ["Sb", "4a", 0, 0.3491, 0.7845], ["Sb", "4a", 0, 0.4123, 0.1866], ["S", "4a", 0, 0.0058, 0.163], ["S", "4a", 0, 0.1524, 0.4346], ["S", "4a", 0, 0.189, 0.0922], ["S", "4a", 0, 0.2115, 0.795], ["S", "4a", 0, 0.4412, 0.395]], "relaxed_in": "r²SCAN+rVV10", "starting_structure": "a calculated one from the Alexandria database"}, "values": {"host_band_gap_eV": 1.58, "stable_charges": [0, -1], "transition_levels": [{"charges": "0/-1", "above_valence_band_eV": 0.03, "below_conduction_band_eV": 1.55, "kind": "shallow acceptor"}], "formation_energy_with_fermi_level_at_valence_band_top_eV": {"+1": 3.29, "0": 2.79, "-1": 2.81}, "formation_energy_with_fermi_level_in_mid_gap_eV": 2.02, "growth_for_these_energies": {"favours_the_defect": "most", "chemical_potentials_from_elements_at_0_K_eV": {"N": -1.03, "S": -0.53}, "in_equilibrium_with": ["the phases into which the crystal would decompose, in its place", "N₂ gas at 1000 K and 1 bar", "elemental Sb", "solid Sb₂S₃ from the Materials Project"]}}, "ground_state": {"method": "r²SCAN+rVV10", "program": "our DFT code", "energy_above_hull_meV_per_atom": 16, "magnetic_order": "none"}, "notes_on_the_results": {"notes": ["Charges from +3 to −1 were calculated, in a supercell of 54 atoms whose images lie 10.6 Å apart. There, at one mean-value k-point, away from Γ, VASP relaxed 19 defect structures with PBEsol, and then, with r²SCAN+rVV10, the best at each charge that the defect held. A relaxation stops, often at its first step in the second functional, once it is predicted to gain under 4 meV more in the first or 8 meV in the second, and that gain is counted. One that runs out of steps may have up to 50 meV left. The size correction (after Kumagai and Oba) uses a static permittivity of 13 to 40 by axis. Of three sites it is on the one that is lowest at a charge of −1, by 0.21 and 0.47 eV in PBEsol. Its other charges were started only there, and on another site its levels may differ. Of the five sites that S has, only three were calculated.", "Aligned by the mean electrostatic potential, HSE06's valence-band top lies 0.50 eV below r²SCAN+rVV10's, and its conduction-band bottom 0.11 eV above r²SCAN+rVV10's, whose gap is 0.97 eV with the supercell's settings. These values leave out spin–orbit coupling, which narrows the ground state's gap by 0.02 eV. Unless it is said below, a deep level stays put while those edges move, so its depth changes by that edge's shift.", "The level (0/−1) is shallow: no deeper state of its hole was found by a search that began in PBEsol, and a hydrogen-like model with a calculated band mass of 0.82 free-electron masses binds it by roughly 0.027 eV.", "At a charge of −1, it has 1 Sb at 2.03 Å and 2 Sc at 2.08 Å, where S had 1 Sb at 2.47 Å and 2 Sc at 2.62 Å, and lies 0.5 Å off the site.", "At a charge of +1 it or the atoms near it can rearrange, but the best such structure that was found misses being stable by 0.51 eV where it comes nearest: it has 1 S at 1.75 Å, 1 Sb at 2.02 Å and 1 Sc at 2.08 Å, where S had 1 Sb at 2.47 Å and 2 Sc at 2.62 Å (of which 1 Sc is now 3.99 Å away and 1 Sb is now 5.14 Å away), and lies 2.1 Å off the site, and one Sb atom has moved 0.9 Å away from the defect's site.", "These energies put the crystal 16 meV per atom above its competing phases of other formulas, which is within the functional's error, so it is taken as level with them, which narrows the chemical potentials' range or fixes them.", "These numbers aren't settled, and are only for information. With the Fermi level at the valence-band top, the formation energy came out at 3.92 eV at a charge of +3.", "With the Fermi level at the valence-band top, the formation energy is 2.92 eV at a charge of +2. By these runs that charge is never stable, and in a larger cell the defect may not keep it."]}, "run_times": {"this_property": ["Our DFT code, r²SCAN single point, 2 runs (18 atoms): 16 s (24 k-points) and 47 s (120 k-points) on 4 vCPUs (AMD EPYC).", "Our DFT code, r²SCAN single point with band energies, 2 runs (18 atoms, 81 k-points): 16 s (bands at 16 k-points) and 26 s (bands at 86 k-points) on 16 vCPUs (AMD EPYC).", "Our DFT code, HSE06 single point with band energies (18 atoms, 60 k-points, bands at 2 k-points): 2.4 min on 32 vCPUs (Intel Xeon).", "Our DFT code, r²SCAN single point with band energies (18 atoms, 81 k-points, bands at 4 k-points): 25 s on 4 vCPUs (Intel Xeon).", "Our DFT code, r²SCAN DFPT Γ-point phonons, permittivity and Born charges with their ground state (18 atoms, 81 k-points, further k-points of its own for the field's response): 2.3 min on 16 vCPUs (Intel Xeon).", "pydefect, finite-size charge corrections, 21 runs: 2 to 3 s each on 4 vCPUs (AMD EPYC), summing to 49 s.", "Its runs, timed or not, include those on the perfect crystal, and any on an element, but not those behind its hull of competing phases."]}}